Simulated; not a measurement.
{"formula": "V4Rh5Pt4", "space_group": "I4/m", "property": "plasma frequency and Fermi velocity", "method": {"name": "r²SCAN", "program": "The DFT code and BoltzTraP2 26.3.1", "known_error": "In our tests on 28 metals, its plasma frequencies missed the measured ones by 13% in the median and were mostly too high, most of all in the magnets Fe and FeSn, at 1.7 and 2.6 times the measured."}, "notes": ["BoltzTraP2 interpolated the bands from 3515 irreducible k-points. The sums over the Fermi surface are at 300 K, without spin–orbit coupling. The plasma frequency is Drude's, unscreened. All electrons are taken to have one mean free path λ, which isn't calculated. Correlations that make electrons heavier are left out.", "These are the figures of the magnetic order that is given, and can change much with that order.", "The remaining notes are on the crystal's structure and ground state.", "r²SCAN can give a metal moments that are too large, or that the real one lacks, and can choose the wrong order."], "values": {"plasma_frequency_eV": 3.09, "rms_fermi_velocity_1e5_m_per_s": 2.47, "resistivity_times_mean_free_path_1e-16_ohm_m2": 14.1, "lowest_plasma_frequency_eV": 2.61, "highest_plasma_frequency_eV": 3.87, "resistivity_times_mean_free_path_along_best_axis_1e-16_ohm_m2": 9.57, "resistivity_times_mean_free_path_along_worst_axis_1e-16_ohm_m2": 18.4, "spin_polarisation_of_current_percent": -5}, "structure": {"cell": {"a": 9.737, "c": 3.838}, "sites": [["V", "8h", 0.1419, 0.2283, 0], ["Rh", "2a", 0, 0, 0], ["Rh", "8h", 0.3107, 0.4496, 0], ["Pt", "8h", 0.0889, 0.6228, 0]], "relaxed_in": "r²SCAN", "starting_structure": "a calculated one from the Alexandria database"}, "ground_state": {"method": "r²SCAN", "program": "dft", "energy_above_hull_meV_per_atom": 41, "magnetic_order": "ferromagnetic"}, "notes_on_the_results": {"notes": ["The plasma frequency is 2.61 eV in the ab plane and 3.87 along c, with a root mean square of 3.09.", "The resistivity times λ is 18.4 × 10⁻¹⁶ Ω m² in the ab plane and 9.57 along c, with a harmonic mean of 14.1.", "The mean plasma frequency is 2.13 eV for the majority spin and 2.23 eV for the minority spin, which add in squares. In these sums the two spins have 0.51 and 0.32 states per eV and atom, with root-mean-square velocities of 2.18 and 2.87 × 10⁵ m/s. With one relaxation time, the current's spin polarisation is 5%, in favour of the minority spin."]}, "run_times": {"this_property": ["r²SCAN single point with band energies, 20 runs (13 atoms, 768 k-points, spin-polarised): from 30 s (bands at 391 k-points) to 1.7 min (bands at 328 k-points) on 16 vCPUs, summing to 22 min.", "BoltzTraP2, band interpolation and Boltzmann transport, 4 runs (13 atoms, 19 bands): from 4 s (60 irreducible k-points) to 11 s (1,311 irreducible k-points) on 4 vCPUs (AMD EPYC), summing to 24 s.", "BoltzTraP2, band interpolation and Boltzmann transport (13 atoms, 19 bands, 3,515 irreducible k-points): 45 s on 32 vCPUs (Intel Xeon).", "Together these used 6.2 vCPU-hours."]}}